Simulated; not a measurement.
{"formula": "LaCrAs2", "space_group": "R-3m", "property": "magnetocrystalline anisotropy and orbital moments", "method": {"name": "r²SCAN with spin–orbit coupling, in the projected form, by second variation, summed by tetrahedra", "program": "dft", "known_error": "On 20 ferromagnetic metals in our tests, given their measured structures and orders, it had the measured easy direction for 16 and the anisotropy constant within a factor of two for 10, but another order can reverse its sign. r²SCAN has no unique form for spins that can tilt. On 60 random magnets with small cells, in the DFT code but with smearing, older PAW data and coarser k-meshes, the spin–orbit part in its multicollinear form, which we trust less, differed from the projected form's by a median of 21%, and had the other sign for 6. In the projected form, second variation came within 10% of self-consistent runs for 56 of the 58 of those that had both."}, "notes": ["The anisotropy is for 0 K, and includes the dipolar energy. We haven't tested the orbital moments against measurements.", "The remaining notes are on the crystal's structure and ground state.", "r²SCAN puts the magnetic metals Cr, Fe and Co too low in energy beside many of their compounds, so one that has been made can seem unstable, most of all where that element is among its competing phases.", "r²SCAN can give a metal moments that are too large, or that the real one lacks, and can choose the wrong order."], "structure": {"cell": {"a": 4.074, "c": 18.558}, "sites": [["La", "3a", 0, 0, 0], ["Cr", "3b", 0, 0, 0.5], ["As", "6c", 0, 0, 0.232]], "relaxed_in": "r²SCAN", "starting_structure": "a calculated one from the Alexandria database"}, "values": {"anisotropy_constant_MJ_per_m3": 0.02, "anisotropy_energy_meV_per_magnetic_atom": 0.011, "easy_axis": "c", "direction_is_clear_of_the_k_point_error": true, "orbital_moments_μB": {"spins along c": {"Cr": -0.001, "As": 0.002}, "spins along a": {"Cr": -0.004, "As": 0.002}}}, "ground_state": {"method": "r²SCAN", "program": "dft", "energy_above_hull_meV_per_atom": 89, "magnetic_order": "antiferromagnetic"}, "notes_on_the_results": {"notes": ["In the calculated order, spins are parallel out to 4.07 Å, and opposed in all of the Cr–Cr pairs at 6.62 Å and in none at 7.06 Å. The real crystal's pattern can be another.", "Spin–orbit coupling is added to the collinear state by second variation. In r²SCAN the spin moments within atomic spheres are Cr ±3.11, As ±0.14 μB.", "The easy axis is c. Spins at right angles to it, along a, cost 0.0114 meV per magnetic atom more, so K = 0.0205 MJ/m³, to within about 0.0015 from the k-points and how they are summed.", "In meV per magnetic atom, the energy along a less that along c is made of +0.073 from spin–orbit coupling in second variation with smearing, +0.000 from removing the smearing and −0.061 from the dipolar fields between the atoms (without a sample's shape). Half the change in each element's spin–orbit energy is La +0.006, Cr +0.030, As +0.037. That splits what two elements cause together equally between them, and would add up to the first part if second order were exact.", "Orbital moments are means over a site's atoms, projected on orthogonalised (Löwdin) atomic orbitals, in second variation, and positive where parallel to the atom's spin.", "The dipolar part is summed over the spin density of the run without spin–orbit coupling. It leaves out each atom's field on itself, taking an atom to be all the points that lie nearest to it. With touching spheres as the atoms, it would be −0.058 meV per magnetic atom, in place of −0.061.", "In its projected form, r²SCAN sees the spin density only along the direction that is being tested, so a tilt of the spins away from that direction has no exchange field.", "The finest k-mesh has 2,048 points. The directions' energies are summed on it by tetrahedra, which have no smearing but converge more slowly with the k-mesh. The density, the spin and orbital moments and the elements' shares have a Gaussian smearing of 0.1 eV. The PAW data and the cutoff, of 528 eV, are the defaults of the DFT code."]}, "run_times": {"this_property": ["r²SCAN single point (8 atoms, 256 k-points, spin-polarised): 18 s on 4 vCPUs (Intel Xeon).", "NumPy and SciPy, dipolar sum over the spin density: 4 s on 4 vCPUs (Intel Xeon).", "r²SCAN single point with force-theorem magnetic anisotropy, continued from the converged state, 2 runs (8 atoms, 256 k-points, spin-polarised): 57 s and 3.4 min (2,048-point k-mesh for the non-self-consistent bands) on 4 vCPUs (Intel Xeon).", "Together these used 19 vCPU-minutes."]}}